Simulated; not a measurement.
{"material": "MgAl2Si2", "space_group": "P-3m1 (164)", "method": "Plane-wave PAW DFT in our DFT code, on a perfect, fully ordered crystal, which may really be disordered, or stable only at another pressure or temperature. The main method, r²SCAN, relaxed it at 0 K within its space group, and searched its primitive cell for a lower electronic or magnetic state. Its Fermi surface is in r²SCAN, PBEsol, LAK (the meta-GGA of Lebeda, Aschebrock and Kümmel) and HSE06, all from that structure and any moments, with no further search. Spin–orbit coupling is left out unless it's named. The interpolated bands were cut into sheets at a row of energies, for a thermal mean at 295 K, and Chambers's formula was summed over the electrons' semiclassical orbits on them, without magnetic breakdown. Except in any section on phonons, the scattering isn't calculated. Every state is assumed to have either the same mean free path λ or the same relaxation time, whose size then cancels from the weak-field Hall coefficient. The Hall tensors for assumed scattering in r²SCAN, PBEsol, LAK and HSE06, at 295 K, and any bands' parts of them, come instead from further runs, in which our own code summed the weak-field limit of Chambers's formula over the sheets' triangles, with no orbits. Those sheets were cut at the usual accuracy. In LAK that sum took a denser row of energies, since its terms change sharply with energy.", "definitions": "The Hall tensor R is that of E = (R B) × J, and is negative for electrons. Its mean is a third of its trace. The Hall density is 1/|eR|, from that mean, and counts the carriers only for a single round pocket. ρλ is the resistivity times an equal path, and its mean is that of the mean conductivity. The Hall mobility is the size of the mean R over the mean resistivity, so in an anisotropic metal it mixes directions. It's left out where the anisotropy is extreme, or puts it above the mobility for every choice of axes. The ballistic conductance is per area of the named plane. x lies along a, y in the plane of a and b, and z at right angles to both.", "tests": "Our tests, as shares of a Hall tensor's largest component (or of 0.5e-10 m³/C, if that is more), for assumed scattering: in the main method, finer meshes and sheets moved about 4,000 metals' tensors at 0 K by a median 0.3%, about one in 100 by over 10%, and the worst by 56%. Our own sum over the triangles stands in for the orbits where the usual sheets failed, where ρλ differs over tenfold between directions, or where the tensors at 0 and 295 K lie very far apart. In PBEsol, VASP with BoltzTraP2 repeated 131 cells of up to 8 atoms within a median 2.5% for equal paths and 5% for equal times, though a tenth were over about 20% off, and the worst 73%. The finer settings moved the mean transverse magnetoresistance at 100 T nm by a median 0.3% of itself and up to 20%, where it's over 0.001%. HSE06's k-mesh is twice as coarse as the others', and neither it nor the phonons' meshes were tested.", "lab_check": "Our Hall coefficients missed their lab check, which was fixed beforehand for equal paths. In 15 nonmagnetic compounds at room temperature, two of them silicides and none an aluminide, the main method's differed from the measured ones by a median 59%, with one sign wrong, and 5 of 14 elements' signs were wrong too. For equal times the compounds' differed by 57%, with no sign wrong. With the phonons' own scattering they differed by 39%, with no sign wrong, in the 14 that gave a value. Most of the measurements are of films or were read off figures, and three doubtful ones were left out. Other studies of three of our worst misses, which we looked for only afterwards, differ from those used by up to tenfold and lie nearer to ours, so these figures may overstate our errors up to twofold.", "series": ["Crystals in P-3m1 with 2 Al, 2 Si and 1 X in the primitive cell: Hall coefficients"], "doubts": ["Some of these results are doubtful; see the notes after them."], "with_the_phonons'_scattering": "Its phonons weren't calculated, so its stability is unchecked too.", "Hall_coefficient_at_295_K_for_assumed_scattering_1e-10_m3_C": {"r²SCAN": {"equal_mean_free_paths": {"field along a": -7.81, "field along c": -25.3, "mean": -13.6}, "equal_relaxation_times": {"field along a": -23.0, "field along c": -32.4, "mean": -26.1}}, "PBEsol": {"equal_mean_free_paths": {"field along a": -8.14, "field along c": -9.88, "mean": -8.72}, "equal_relaxation_times": {"field along a": -11.5, "field along c": -10.7, "mean": -11.2}}, "LAK": {"equal_mean_free_paths": {"field along a": 15.4, "field along c": -17.3, "mean": 4.46}, "equal_relaxation_times": {"field along a": -77.9, "field along c": -114.0, "mean": -90.1}}, "HSE06": {"equal_mean_free_paths": {"field along a": -9.24, "field along c": -51.0, "mean": -23.1}, "equal_relaxation_times": {"field along a": -34.2, "field along c": -64.4, "mean": -44.2}}}, "its_mean_for_equal_paths": {"sign": "The methods disagree on its sign.", "range_across_methods_1e-10_m3_C": 27.6, "as_percent_of_their_mean_size": 220.0, "equal_times_give_the_opposite_sign_in": ["LAK"]}, "from_that_mean": {"r²SCAN": {"sign": "as of electrons", "Hall_density_1e22_per_cm3": 0.457, "Hall_density_per_atom": 0.0873, "Hall_mobility_for_each_nm_of_path_cm2_V_s": 2.02}, "PBEsol": {"sign": "as of electrons", "Hall_density_1e22_per_cm3": 0.715, "Hall_density_per_atom": 0.137, "Hall_mobility_for_each_nm_of_path_cm2_V_s": 2.43}, "HSE06": {"sign": "as of electrons", "Hall_density_1e22_per_cm3": 0.27, "Hall_density_per_atom": 0.0515, "Hall_mobility_for_each_nm_of_path_cm2_V_s": 2.51}}, "by_band_in_r²SCAN_for_equal_paths": {"about": "The bands near the Fermi level, upwards in energy, but for those with next to no part. Two that a screw axis sticks together on a face of the zone count as one.", "bands": [{"percent_of_the_conductivity": 2.0, "part_of_the_mean_Hall_coefficient_1e-10_m3_C": 3.55}, {"percent_of_the_conductivity": 12.2, "part_of_the_mean_Hall_coefficient_1e-10_m3_C": 11.1}, {"percent_of_the_conductivity": 30.4, "part_of_the_mean_Hall_coefficient_1e-10_m3_C": 13.7}, {"percent_of_the_conductivity": 55.4, "part_of_the_mean_Hall_coefficient_1e-10_m3_C": -42.0}]}, "magnetoresistance": {"about": "The rise of the resistivity in a field, in % and to no finer than 0.001, for equal paths. It depends only on the field times the path. A mean is over fields and currents along x, y and z. These values have no lab check.", "transverse_mean": {"r²SCAN": {"100 T nm": 3.0, "1000 T nm": 110.0}, "PBEsol": {"100 T nm": 2.0, "1000 T nm": 76.0}, "LAK": {"100 T nm": 4.2, "1000 T nm": 130.0}, "HSE06": {"100 T nm": 3.6, "1000 T nm": 120.0}}, "longitudinal_mean": {"r²SCAN": {"100 T nm": 0.92, "1000 T nm": 12.0}, "PBEsol": {"100 T nm": 0.56, "1000 T nm": 9.6}, "LAK": {"100 T nm": 1.2, "1000 T nm": 10.0}, "HSE06": {"100 T nm": 1.1, "1000 T nm": 12.0}}, "in_r²SCAN_at_100_T_nm": {"field along x": {"current along x": 1.2, "current along y": 3.8, "current along z": 1.9}, "field along y": {"current along x": 3.8, "current along y": 1.2, "current along z": 1.9}, "field along z": {"current along x": 3.3, "current along y": 3.3, "current along z": 0.38}}}, "Fermi_surface": {"r²SCAN": {"rho_lambda_1e-16_ohm_m2": {"along a": 71.4, "along c": 61.0, "mean": 67.6}, "mean_speed_1e5_m_s": 4.69, "ballistic_conductance_1e15_S_m2": {"(0001)": 0.114, "(10-10)": 0.105, "(11-20)": 0.105, "(10-11)": 0.109}}, "PBEsol": {"rho_lambda_1e-16_ohm_m2": {"along a": 34.8, "along c": 38.2, "mean": 35.9}, "mean_speed_1e5_m_s": 5.65, "ballistic_conductance_1e15_S_m2": {"(0001)": 0.195, "(10-10)": 0.21, "(11-20)": 0.211, "(10-11)": 0.209}}, "LAK": {"rho_lambda_1e-16_ohm_m2": {"along a": 186.0, "along c": 96.2, "mean": 142.0}, "mean_speed_1e5_m_s": 4.23, "ballistic_conductance_1e15_S_m2": {"(0001)": 0.0668, "(10-10)": 0.0442, "(11-20)": 0.0438, "(10-11)": 0.0505}}, "HSE06": {"rho_lambda_1e-16_ohm_m2": {"along a": 107.0, "along c": 72.2, "mean": 92.1}, "mean_speed_1e5_m_s": 4.75, "ballistic_conductance_1e15_S_m2": {"(0001)": 0.0915, "(10-10)": 0.0723, "(11-20)": 0.0723, "(10-11)": 0.0794}}}, "at_0_K": {"Hall_coefficient_1e-10_m3_C": {"r²SCAN": {"equal_mean_free_paths": {"field along a": -8.12, "field along c": -25.3, "mean": -13.8}, "equal_relaxation_times": {"field along a": -23.6, "field along c": -34.4, "mean": -27.2}}, "LAK": {"equal_mean_free_paths": {"field along a": 28.2, "field along c": 106.0, "mean": 54.3}, "equal_relaxation_times": {"field along a": -84.6, "field along c": -127.0, "mean": -98.6}}, "HSE06": {"equal_mean_free_paths": {"field along a": -9.11, "field along c": -44.4, "mean": -20.9}, "equal_relaxation_times": {"field along a": -37.3, "field along c": -73.7, "mean": -49.4}}}, "largest_change_of_a_component_with_finer_meshes_and_sheets_in_r²SCAN": {"equal_mean_free_paths": {"1e-10_m3_C": 0.12, "percent_of_the_largest_component": 0.5}, "equal_relaxation_times": {"1e-10_m3_C": 0.087, "percent_of_the_largest_component": 0.3}}}, "copper_calculated_likewise": {"Hall_coefficient_at_295_K_1e-10_m3_C": {"with_the_phonons'_scattering": {"r²SCAN": -0.399, "PBEsol": -0.389, "RPBE": -0.477}, "equal_mean_free_paths": {"r²SCAN": -0.357, "PBEsol": -0.358, "LAK": -0.35, "HSE06": -0.375}, "equal_relaxation_times": {"r²SCAN": -0.452, "PBEsol": -0.453, "LAK": -0.444, "HSE06": -0.472}}, "transverse_magnetoresistance_at_100_T_nm_percent": {"r²SCAN": 0.027, "PBEsol": 0.027, "LAK": 0.027, "HSE06": 0.028}}, "structure_in_r²SCAN": {"conventional_cell": {"lengths_A": [4.0617, 4.0617, 6.6776], "angles_deg": [90.0, 90.0, 120.0]}, "primitive_vectors_A": [[4.0617, 0.0, 0.0], [-2.0309, 3.5176, 0.0], [0.0, 0.0, 6.6776]], "fractional_sites": [["Mg", 0.0, 0.0, 0.0], ["Al", 0.3333, 0.6667, 0.3668], ["Al", 0.6667, 0.3333, 0.6332], ["Si", 0.3333, 0.6667, 0.7543], ["Si", 0.6667, 0.3333, 0.2457]]}, "notes_on_the_results": {"doubts": ["In r²SCAN its bands' parts of the mean Hall coefficient for equal paths nearly cancel, so unequal scattering could change even its sign."]}, "run_times": ["r²SCAN relaxation of the crystal, with a search for lower electronic states, in our DFT code (5 atoms): 50 s on 32 vCPUs (Intel Xeon).", "r²SCAN Fermi sheets at 295 K, with their orbits in a magnetic field, in our DFT code (5 atoms): 87 s on 16 vCPUs (AMD EPYC).", "r²SCAN Fermi sheets at 0 K, with their orbits in a magnetic field, in our DFT code, 2 runs (5 atoms): 17 to 47 s each on 16 vCPUs (Intel Xeon).", "PBEsol Fermi sheets at 295 K, with their orbits in a magnetic field, in our DFT code (5 atoms): 57 s on 16 vCPUs (Intel Xeon).", "LAK Fermi sheets at 295 K, with their orbits in a magnetic field, in our DFT code (5 atoms): 128 s on 16 vCPUs (Intel Xeon).", "LAK Fermi sheets at 0 K, with their orbits in a magnetic field, in our DFT code (5 atoms): 24 s on 16 vCPUs (Intel Xeon).", "HSE06 Fermi sheets at 295 K, with their orbits in a magnetic field, in our DFT code (5 atoms): 65 s on 16 vCPUs (AMD EPYC).", "HSE06 Fermi sheets at 0 K, with their orbits in a magnetic field, in our DFT code (5 atoms): 34 s on 16 vCPUs (Intel Xeon).", "r²SCAN Fermi sheets at 295 K, for the sum over their triangles, in our DFT code (5 atoms): 58 s on 16 vCPUs (AMD EPYC).", "PBEsol Fermi sheets at 295 K, for the sum over their triangles, in our DFT code (5 atoms): 47 s on 16 vCPUs (Intel Xeon).", "LAK Fermi sheets at 295 K, for the sum over their triangles, in our DFT code, 2 runs (5 atoms): 55 to 143 s each on 16 vCPUs (Intel Xeon).", "HSE06 Fermi sheets at 295 K, for the sum over their triangles, in our DFT code (5 atoms): 65 s on 16 vCPUs (Intel Xeon)."]}